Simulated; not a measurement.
{"material": "amorphous MgAl₂O₄", "defect": "interstitial O", "method": "These results are calculated by density functional theory, in the hybrid HSE06 unless a key names another functional. The film is modelled by 6 periodic cells, with no surface, which were chosen from 8 for a low energy and a wide gap. First the learned potential PET-MAD-S 1.6 quenched them from the melt at about 60 K/ps, with springs to keep hot anions from pairing. r²SCAN then aged each by keeping whichever of over 100 local disturbances lowered it, and r²SCAN+rVV10 relaxed it to zero stress. Plain r²SCAN then relaxed its atoms once more. Each site is a random hollow of a cell. The film only relaxes about the defect, and isn't melted or annealed with it. The search can move the defect by a bond or more, and to another place at each charge. Our plane-wave PAW DFT code relaxed each charge at fixed volume and spin, first in r²SCAN (500 eV) from distorted starts and from the neighbouring charges' structures, and then in HSE06 (450 eV) from the best of those, at the k-point (¼, ¼, ¼), with Γ too for the band edges. Spin–orbit coupling and zero-point motion are left out. Charged cells have Kumagai and Oba's correction, and vertical levels that of Gake et al., both in our own code, with the film's dielectric constants from perturbation theory in r²SCAN, at Γ in one to three of its cells.", "known_error": "In our tests, mostly on vacancies, H and main-group guests in oxides and nitrides, a site's thermodynamic level in HSE06 moved by 0.05 eV in VASP at the same structures (root mean square), by 0.2 in a cell four times as large, and by 0.2 with 60% more starts, which moved a mean of six sites by 0.1. Most hardly moved, and a few by 1 eV or more. Those starts moved HSE06's vertical levels by 0.4 eV, and formation energies in both HSE06 and r²SCAN by 0.2, apart from two sites in Si₃N₄. Where we compared them, HSE06's gaps of such cells lay from about 1.5 eV under measured ones (SiO₂ and AlN) to about 1 over (Nb₂O₅), so whether a level near an edge is in a real film's gap isn't settled.", "check_against_measurements": "In HSE06, eleven vertical levels in amorphous oxides were 0.9 eV from measured absorption, photoemission and detrapping energies (root mean square), which misses our bar of 0.6, though an absorption also has the attraction that these leave out. The error in a change was 1.2 eV, against 2.1 for predicting none. HSE06's thermodynamic levels in two silicate glasses failed against redox potentials in melts: under 80% of pairs were in order, and changes were worse than predicting none. A melt compensates each charge and these cells don't, and the errors follow the defect's charge, by about 1 eV for each unit.", "definitions": "A level is the Fermi level at which two relaxed charges are equal in energy, whatever barrier lies between them. A vertical level keeps the atoms of its first charge, and has no attraction between electron and hole. Each method's edges are its own highest filled and lowest empty levels of the same cell with nothing added. They can be tail states, and they and the film's own traps can lie on the miscoordinated atoms that a fast quench leaves. U is the level at which a charge gains an electron less that at which it loses one. It is given only at sites where every carrier is on or beside the defect, so its mean needn't be the difference of the mean levels. A carrier counts as spread if under about half of it lies in a sphere of 15 atoms' volume. So small a cell can't hold a shallow, hydrogen-like state. A state with no unpaired electron is spin-restricted. Each method has its own state of each charge, which is the lowest that it found, except that one with a spread carrier has to be 0.7 eV lower to count, and one with a carrier trapped elsewhere 0.5 eV. Charges that weren't tried can be lower, as the film itself can trap further carriers. A bond is any contact within 0.45 Å of the covalent radii's sum that no third atom bridges at over 80°. Formation energies have the Fermi level at the method's own valence edge, and exchange atoms with O₂ molecules. They leave out what the glass itself gained, where undoing the defect shows a gain. An atom's spin or share is that in its Voronoi cell.", "charges_tried": ["+1", "0", "−1", "−2"], "site": "4 of 6", "place_angstrom": [5.45, 1.21, 7.1], "the_host_cells_atoms_by_number_of_bonds_in_r2scan": {"Al": {"4": 17, "5": 12, "6": 1}, "Mg": {"4": 2, "5": 10, "6": 3}, "O": {"3": 31, "4": 28, "5": 1}}, "structure_before_relaxing_made_from_the_r2scan_host": {"lattice_angstrom": [[10.444, 0.222, -0.094], [0.224, 10.214, -0.147], [-0.093, -0.145, 10.696]], "positions_angstrom": {"Al1": [1.56, 7.45, 5.1], "Al2": [9.04, 6.85, 1.68], "Al3": [9.81, 1.46, 1.77], "Al4": [3.2, 3.42, 0.84], "Al5": [8.44, 3.86, 2.87], "Al6": [8.09, 1.88, 8.45], "Al7": [9.81, 1.36, 4.62], "Al8": [7.35, 6.23, 4.12], "Al9": [9.14, 6.56, 6.67], "Al10": [1.12, 4.91, 5.64], "Al11": [6.88, 1.6, 2.47], "Al12": [9.56, 4.02, 7.74], "Al13": [4.34, 8.57, 5.95], "Al14": [4.89, 1.39, 5.29], "Al15": [9.99, 6.61, 9.59], "Al16": [1.63, 2.19, 6.66], "Al17": [5.8, 3.65, 0.7], "Al18": [0.41, 9.26, 9.66], "Al19": [5.21, 4.76, 3.37], "Al20": [2.48, 5.48, 3.13], "Al21": [4.63, 5.59, 9.39], "Al22": [2.87, 0.14, 8.32], "Al23": [5.43, 0.89, 10.17], "Al24": [9.54, 8.55, 4.09], "Al25": [2.09, 7.3, 8.08], "Al26": [6.61, 6.91, 7.16], "Al27": [8.11, 9.04, 8.88], "Al28": [4.19, 0.54, 2.51], "Al29": [6.11, 6.61, 1.08], "Al30": [0.45, 1.93, 9.69], "Mg31": [7.06, 9.34, 1.25], "Mg32": [1.3, 8.36, 2.09], "Mg33": [10.09, 9.68, 6.64], "Mg34": [7.19, 3.07, 5.45], "Mg35": [5.02, 8.3, 9.54], "Mg36": [2.17, 4.36, 9.06], "Mg37": [2.09, 2.47, 3.36], "Mg38": [4.05, 5.4, 6.24], "Mg39": [6.93, 9.64, 4.4], "Mg40": [0.44, 4.18, 1.06], "Mg41": [4.25, 7.99, 2.67], "Mg42": [4.82, 2.73, 8.03], "Mg43": [2.34, 0.21, 0.55], "Mg44": [2.3, 10.03, 4.06], "Mg45": [2.82, 6.97, 0.18], "O46": [9.09, 5.72, 8.35], "O47": [3.42, 5.05, -0.1], "O48": [1.19, 6.08, 9.14], "O49": [3.03, 9.58, 2.22], "O50": [10.14, 7.71, 5.7], "O51": [7.15, 3.19, 1.75], "O52": [6.05, 5.21, 0.01], "O53": [2.13, 6.29, 6.5], "O54": [0.07, 0.75, 0.32], "O55": [0.87, 3.11, 7.97], "O56": [8.77, 2.72, 4.21], "O57": [1.8, 3.33, 5.32], "O58": [7.84, 7.93, 4.11], "O59": [1.18, 5.92, 4.21], "O60": [5.8, 6.38, 2.85], "O61": [5.37, 2.8, 6.18], "O62": [1.35, 0.5, 9.12], "O63": [10.02, 5.01, 6.24], "O64": [6.7, 9.49, 9.87], "O65": [6.29, 1.48, 4.11], "O66": [3.06, 1.74, 1.6], "O67": [0.76, 8.47, 8.05], "O68": [2.63, 6.87, 2.15], "O69": [5.97, 6.66, 8.73], "O70": [1.65, 8.66, 0.1], "O71": [5.64, 9.43, 2.85], "O72": [3.16, 1.57, 7.33], "O73": [8.26, 0.61, 2.05], "O74": [6.42, 1.73, 8.91], "O75": [8.63, 5.62, 2.92], "O76": [0.89, 8.78, 4.16], "O77": [5.43, 9.94, 5.75], "O78": [9.87, 8.18, 2.36], "O79": [3.94, -0.04, 9.73], "O80": [4.83, 7.7, 0.66], "O81": [3.22, 8.86, 7.28], "O82": [6.76, 4.44, 4.1], "O83": [4.64, 3.85, 2.01], "O84": [7.59, 6.01, 5.95], "O85": [9.02, 10.15, 4.85], "O86": [0.5, 1.07, 3.29], "O87": [0.56, 0.92, 6.05], "O88": [10.03, 6.04, 0.49], "O89": [8.81, 0.24, 8.41], "O90": [9.7, 3.21, 1.79], "O91": [2.01, 4.08, 2.23], "O92": [7.96, 8.05, 7.43], "O93": [8.31, 2.92, 7.04], "O94": [5.66, 0.99, 1.31], "O95": [7.58, 7.48, 1.01], "O96": [4.03, 4.53, 8.05], "O97": [3.52, 1.23, 4.17], "O98": [3.22, 8.22, 4.66], "O99": [5.18, 7.06, 6.16], "O100": [3.52, 7.06, 9.07], "O101": [1.53, 3.05, 10.5], "O102": [9.43, 8.31, 9.82], "O103": [4.6, 2.6, 10.32], "O104": [3.79, 5.1, 4.29], "O105": [9.31, 2.89, 9.31], "O106": [5.45, 1.21, 7.1]}}, "gap_in_hse06_ev": 5.07, "gap_in_r2scan_ev": 3.99, "levels": [{"charges": "+1/0", "above_valence_edge_in_hse06_ev": 0.92, "below_conduction_edge_in_hse06_ev": 4.15, "above_valence_edge_in_r2scan_ev": 0.17, "notes_on_hse06": ["Here a carrier lies mainly on the film's atoms beyond the defect's first neighbours at charge +1, in a trap that the film has anyway or that the defect made, or the defect has moved."]}, {"charges": "0/−1", "above_valence_edge_in_hse06_ev": 1.51, "below_conduction_edge_in_hse06_ev": 3.56, "above_valence_edge_in_r2scan_ev": 0.4}, {"charges": "−1/−2", "above_valence_edge_in_hse06_ev": 2.08, "below_conduction_edge_in_hse06_ev": 2.99, "above_valence_edge_in_r2scan_ev": 1.3}], "vertical_levels": [{"from_charge": "0", "to_charge": "−1", "above_valence_edge_in_hse06_ev": 5.8, "below_conduction_edge_in_hse06_ev": -0.73, "notes_on_hse06": ["Here it lies within the conduction band."]}, {"from_charge": "−1", "to_charge": "−2", "above_valence_edge_in_hse06_ev": 4.25, "below_conduction_edge_in_hse06_ev": 0.82}, {"from_charge": "−2", "to_charge": "−1", "above_valence_edge_in_hse06_ev": 0.39, "below_conduction_edge_in_hse06_ev": 4.68}], "u_by_charge_in_hse06_ev": {"−1": 0.57}, "states_in_hse06": [{"charge": "+1", "unpaired_electrons": 1, "carriers": "some trapped elsewhere in the film", "lowest_of_the_charges_tried_at_fermi_levels": "below 0.92 eV", "formation_energy_in_hse06_ev": -0.25, "formation_energy_in_r2scan_ev": 0.35, "correction_included_in_hse06_ev": 0.29, "bonds_of_the_added_O": "O at 1.51, Al at 1.90, Al at 2.02, Mg at 2.08 Å", "O_atoms_that_moved_over_1.2_angstrom_and_may_have_moved_the_defect": 2, "new_bonds_between_anions": ["O74–O106 at 1.51 Å"], "atoms_with_most_spin": [{"atom": "O71", "spin": 0.87, "from_the_added_atom_angstrom": 6.0, "bonds": "Al at 1.96, Mg at 2.02, Mg at 2.14 Å"}], "other_minima": [{"uncorrected_energy_over_this_in_hse06_ev": 0.82, "unpaired_electrons": 3}, {"uncorrected_energy_over_this_in_hse06_ev": 1.65, "unpaired_electrons": 3}], "unpaired_electrons_tried_in_either_method": [1, 3], "starts": {"HSE06": 4, "r²SCAN": 25}, "largest_force_ev_per_angstrom": 0.041, "relaxed_positions_of_atoms_that_moved_over_0.15_angstrom": {"Al6": [8.17, 2.01, 8.61], "Al17": [5.9, 3.56, 0.61], "Al23": [5.41, 0.81, 10.33], "Mg31": [8.26, 9.16, 0.88], "Mg39": [7.01, 9.64, 4.57], "O71": [5.39, 9.4, 3.18], "O74": [6.95, 2.08, 10.05], "O76": [0.84, 8.7, 4.02], "O78": [9.7, 8.26, 2.22], "O93": [8.27, 3.04, 7.19], "O94": [5.55, 0.82, 1.47], "O102": [9.34, 8.45, 9.9], "O105": [9.44, 3.02, 9.36], "O106": [6.31, 1.68, 8.74]}}, {"charge": "0", "unpaired_electrons": 0, "carriers": "on or beside the defect", "lowest_of_the_charges_tried_at_fermi_levels": "above 0.92 eV and below 1.51 eV", "formation_energy_in_hse06_ev": 0.67, "formation_energy_in_r2scan_ev": 0.51, "bonds_of_the_added_O": "O at 1.51, Al at 1.94, Al at 1.95, Mg at 2.10 Å", "O_atoms_that_moved_over_1.2_angstrom_and_may_have_moved_the_defect": 2, "new_bonds_between_anions": ["O74–O106 at 1.51 Å"], "other_minima": [{"uncorrected_energy_over_this_in_hse06_ev": 0.14, "unpaired_electrons": 0}, {"uncorrected_energy_over_this_in_hse06_ev": 0.19, "unpaired_electrons": 0}, {"uncorrected_energy_over_this_in_hse06_ev": 0.75, "unpaired_electrons": 2, "carriers": "some trapped elsewhere in the film"}], "unpaired_electrons_tried_in_either_method": [0, 2], "starts": {"HSE06": 5, "r²SCAN": 26}, "largest_force_ev_per_angstrom": 0.012, "relaxed_positions_of_atoms_that_moved_over_0.15_angstrom": {"Al6": [8.22, 1.98, 8.5], "Al10": [1.09, 4.81, 5.76], "Al12": [9.62, 4.11, 7.6], "Al17": [5.93, 3.56, 0.55], "Al30": [0.47, 1.84, 9.96], "Mg42": [4.66, 2.79, 7.98], "Mg43": [2.45, 0.11, 0.54], "O55": [1.04, 3.63, 7.54], "O57": [1.78, 3.29, 5.13], "O62": [1.38, 0.5, 9.27], "O63": [9.85, 5.06, 6.02], "O74": [7.01, 2.2, 9.93], "O83": [4.74, 3.8, 1.91], "O87": [0.48, 1.0, 6.15], "O105": [9.62, 2.92, 9.11], "O106": [6.31, 1.69, 8.69]}}, {"charge": "−1", "unpaired_electrons": 1, "carriers": "on or beside the defect", "lowest_of_the_charges_tried_at_fermi_levels": "above 1.51 eV and below 2.08 eV", "formation_energy_in_hse06_ev": 2.18, "formation_energy_in_r2scan_ev": 0.92, "correction_included_in_hse06_ev": 0.09, "bonds_of_the_added_O": "Al at 1.88, Al at 1.92, Mg at 2.02 Å", "O_atoms_that_moved_over_1.2_angstrom_and_may_have_moved_the_defect": 2, "atoms_with_most_spin": [{"atom": "O106", "spin": 0.52}, {"atom": "O74", "spin": 0.47, "from_the_added_atom_angstrom": 2.1, "bonds": "Al at 1.85, Al at 1.91, Al at 2.01 Å"}], "unpaired_electrons_tried_in_either_method": [1], "starts": {"HSE06": 1, "r²SCAN": 24}, "largest_force_ev_per_angstrom": 0.029, "relaxed_positions_of_atoms_that_moved_over_0.15_angstrom": {"Al6": [8.01, 1.97, 8.61], "Al10": [1.08, 4.79, 5.77], "Al17": [6.02, 3.5, 0.51], "Al30": [0.44, 1.83, 9.91], "Mg43": [2.46, 0.11, 0.5], "O55": [1.02, 3.6, 7.55], "O57": [1.77, 3.27, 5.13], "O61": [5.24, 2.84, 6.08], "O63": [9.84, 5.03, 6.04], "O74": [7.06, 2.21, 10.18], "O83": [4.76, 3.77, 1.87], "O87": [0.47, 0.99, 6.16], "O93": [8.15, 3.04, 7.17], "O105": [9.56, 2.91, 9.12], "O106": [6.18, 1.44, 8.42]}}, {"charge": "−2", "unpaired_electrons": 0, "lowest_of_the_charges_tried_at_fermi_levels": "above 2.08 eV", "formation_energy_in_hse06_ev": 4.25, "formation_energy_in_r2scan_ev": 2.22, "correction_included_in_hse06_ev": 0.57, "bonds_of_the_added_O": "Al at 1.84, Al at 1.87, Mg at 1.98 Å", "O_atoms_that_moved_over_1.2_angstrom_and_may_have_moved_the_defect": 2, "unpaired_electrons_tried_in_either_method": [0], "starts": {"HSE06": 2, "r²SCAN": 12}, "largest_force_ev_per_angstrom": 0.038, "relaxed_positions_of_atoms_that_moved_over_0.15_angstrom": {"Al4": [3.33, 3.38, 0.7], "Al5": [8.62, 3.86, 2.93], "Al6": [7.89, 2.0, 8.71], "Al10": [1.15, 4.81, 5.79], "Al17": [6.08, 3.49, 0.52], "Al19": [5.28, 4.65, 3.2], "Al23": [5.64, 1.0, 10.05], "Al26": [6.64, 7.07, 7.19], "Al30": [0.45, 1.83, 9.86], "Mg33": [9.96, 9.71, 6.73], "Mg38": [4.67, 4.92, 5.97], "Mg43": [2.47, 0.12, 0.48], "O48": [1.23, 6.15, 9.29], "O51": [7.1, 3.38, 2.17], "O53": [1.97, 6.32, 6.58], "O55": [1.05, 3.56, 7.59], "O57": [1.78, 3.26, 5.14], "O61": [5.17, 2.87, 6.07], "O63": [9.9, 5.0, 6.08], "O74": [7.13, 2.23, 10.38], "O82": [6.45, 4.62, 4.51], "O83": [4.74, 3.77, 1.81], "O84": [7.61, 6.17, 6.02], "O87": [0.45, 1.0, 6.16], "O89": [8.86, 0.36, 8.6], "O92": [7.93, 8.26, 7.46], "O93": [8.11, 3.07, 7.24], "O96": [4.19, 4.57, 7.95], "O103": [4.6, 2.58, 10.16], "O104": [3.84, 4.99, 4.14], "O105": [9.55, 2.95, 9.16], "O106": [6.19, 1.33, 8.32]}}]}